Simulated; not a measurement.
{"formula": "K5CaTaP4", "space_group": "Cc", "property": "spin–orbit splittings at the band edges", "method": {"name": "r²SCAN with spin–orbit coupling", "program": "dft", "known_error": "In our tests on 11 semiconductors with no atom heavier than tellurium, r²SCAN's split-off energies were typically 5% under the measured ones (in Carrier and Wei, arXiv:cond-mat/0403409), while its gaps are usually too narrow, and its spin splittings have had only one test against measurement (Sakano et al., arXiv:1205.3005)."}, "notes": ["The bands, and so the gap, were made self-consistent with spin–orbit coupling, with no atom moved.", "Coordinates of k are in the reciprocal axes of the conventional cell.", "The remaining notes are on the crystal's structure and ground state.", "The gap in r²SCAN+rVV10 is typically 20 to 30% too narrow, by our tests."], "structure": {"cell": {"a": 10.007, "b": 17.415, "c": 7.503, "beta": 94.18}, "sites": [["K", "4a", 0, 0.0284, 0], ["K", "4a", 0.0062, 0.3612, 0.3111], ["K", "4a", 0.231, 0.4287, 0.7615], ["K", "4a", 0.2924, 0.068, 0.3425], ["K", "4a", 0.2972, 0.2643, 0.4978], ["Ca", "4a", 0.1997, 0.2353, 0.0059], ["Ta", "4a", 0.0035, 0.1717, 0.6047], ["P", "4a", -0.0017, 0.3004, 0.7164], ["P", "4a", 0.0241, 0.1738, 0.2885], ["P", "4a", 0.1965, 0.109, 0.745], ["P", "4a", 0.2971, 0.3897, 0.1695]], "relaxed_in": "r²SCAN+rVV10", "starting_structure": "a guess, made by putting other elements into another crystal's structure, and relaxing or resizing it with learned potentials"}, "values": {"r²SCAN_gap_without_the_coupling_eV": 1.65, "r²SCAN_gap_with_the_coupling_eV": 1.64, "valence_top_at": "near k = (0.33, 0, −0.5)", "conduction_bottom_at": "near k = (0.08, 1, 0)", "valence_spin_splitting_meV": 0, "conduction_spin_splitting_meV": 10, "conduction_spin_splitting_coefficient_α_eV_Å": 0.1}, "ground_state": {"method": "r²SCAN+rVV10", "program": "dft", "energy_above_hull_meV_per_atom": 0, "magnetic_order": "none"}, "notes_on_the_results": {"notes": ["Without the coupling, neither edge is a threefold level that lies clear of the other bands, so no split-off energy is given.", "Spins at the valence edge: the band's two branches lie within 1 meV of each other. The edge is a valley away from the k-points at which time reversal makes them meet, so it has no linear coefficient.", "Spins at the conduction edge: the band's two branches lie 9.8 meV apart. The edge lies 0.052 Å⁻¹ from the zone-boundary point k = (0, 1, 0), where time reversal makes them meet, and 2.7 meV lower than the band there. Near that point they part by 2αk, with a linear coefficient α of 0.10 eV Å roughly along [1 0 0], under 0.05 along [0 1 0], and next to nothing at right angles to both. The spins mix Rashba's pattern with Dresselhaus's. Their component along any one axis makes up at most 86% of their squared length, with each direction of k weighted by its splitting squared. Rashba's pattern makes up 78% of the spins' squared length, with the same weights."]}, "run_times": {"this_property": ["r²SCAN single point (22 atoms, 16 k-points): 11 s on 4 vCPUs (AMD EPYC).", "r²SCAN single point (22 atoms, 72 k-points): 13 s on 16 vCPUs (AMD EPYC).", "r²SCAN single point with band energies, 3 runs (22 atoms, 16 k-points): from 22 s (bands at 17 k-points) to 35 s (bands at 43 k-points) on 16 vCPUs (Intel Xeon), summing to 88 s.", "r²SCAN+SOC single point with band energies (22 atoms, 16 k-points, with a search for the band edges over many further k-points): 4.0 min on 16 vCPUs (Intel Xeon).", "Together these used 91 vCPU-minutes."]}}